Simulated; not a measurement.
{"material": "amorphous Si₆₈Mg₃₂ oxide", "nominal_atomic_percent": {"Mg": 11.94, "O": 62.69, "Si": 25.37}, "how_its_cells_were_made": "The learned potential PET-MAD-S 1.6 cooled 6 melts of about 100 atoms (starting temperature 3700 to 4300 K) at 82 to 95 K/ps, with its pressure corrected to DFT's, to 45% of their starting temperature, and then to 300 K in a few ps. VASP, in r²SCAN+rVV10 without spin, then relaxed each glass's atoms and volume at 0 K. Springs kept the hot anions from pairing. So fast a quench leaves more disorder than a real glass has, and the composition may really crystallise or unmix.", "cell": "Number 1 of 6. One cell's values scatter about the glass's.", "atoms_in_the_cell": {"Mg": 12, "O": 62, "Si": 25}, "structure": {"method": "A learned potential's quench, last relaxed in r²SCAN+rVV10 by our DFT code.", "cubic_cell_side_angstrom": 10.804, "positions_angstrom": {"Mg": [[3.59, 8.86, 5.48], [10.18, 2.64, 9.4], [1.4, 10.45, 7.7], [2.52, 3.21, 8.15], [9.72, 9.04, 8.57], [3.9, 10.21, 1.23], [5.21, 0.55, 4.61], [8.91, 6.93, 6.15], [6.33, 7.81, 4.08], [9.38, 6.1, 8.9], [2.43, 8.5, 10.06], [9.11, 8.24, 3.53]], "O": [[8.69, 4.49, 1.96], [7.9, 8.49, 5.55], [2.55, 1.2, 8.35], [9.37, 7.01, 1.8], [10.06, 10.52, 7.37], [3.34, 0.03, 5.15], [5.05, 0.19, 8.23], [4.58, 7.15, 4.74], [7.61, 0.25, 9.35], [0.74, 9.75, 9.53], [2.59, 2.58, 5.06], [1.12, 10.69, 1.27], [3.4, 8.37, 1.04], [7.22, 0.08, 6.84], [9.17, 4.19, 8.68], [4.27, 3.83, 8.29], [1.91, 9.01, 3.1], [7.25, 8.91, 2.78], [4.5, 1.94, 10.09], [6.02, 4.16, 10.29], [7.7, 3.51, 6.52], [1.43, 6.2, 6.34], [7.48, 0.11, 1.08], [2.5, 6.45, 2.62], [1.96, 7.14, 8.82], [9.94, 4.86, 6.2], [3.34, 4.08, 2.98], [0.99, 0.87, 6.1], [1.05, 3.78, 9.26], [9.99, 2.33, 7.33], [1.09, 4.6, 4.35], [1.43, 0.81, 3.52], [6.5, 2.33, 8.47], [9.36, 1.98, 2.48], [10.59, 3.35, 0.54], [5.56, 9.5, 5.33], [9.4, 1.3, 5.06], [5.59, 2.24, 5.4], [7.68, 6.46, 3.6], [4.46, 5.62, 1.0], [9.88, 0.75, 10.43], [3.45, 10.29, 10.16], [5.78, 6.71, 9.6], [2.0, 8.78, 6.78], [9.2, 7.71, 9.9], [6.99, 6.14, 1.0], [5.12, 6.33, 7.13], [7.68, 3.12, 4.05], [2.07, 4.68, 0.73], [6.39, 8.56, 7.74], [5.21, 10.67, 2.54], [9.86, 9.24, 0.74], [8.23, 2.46, 0.17], [10.25, 6.85, 4.65], [3.47, 4.87, 5.55], [10.41, 7.51, 7.53], [7.35, 0.58, 3.66], [0.98, 7.75, 0.83], [10.21, 9.83, 3.4], [7.77, 6.38, 7.7], [10.59, 5.85, 10.58], [6.01, 4.9, 5.11]], "Si": [[3.14, 5.2, 1.81], [5.79, 5.66, 0.05], [6.3, 6.94, 8.07], [0.81, 10.26, 2.87], [1.28, 7.42, 7.41], [4.78, 5.81, 5.63], [6.82, 10.39, 2.46], [6.63, 3.41, 5.29], [8.23, 0.85, 10.71], [8.11, 6.0, 2.15], [10.18, 0.97, 6.4], [2.14, 1.05, 4.94], [5.3, 3.15, 9.25], [2.64, 4.07, 4.45], [3.84, 0.71, 9.21], [0.31, 5.67, 5.29], [8.47, 1.74, 3.82], [6.57, 0.75, 8.18], [9.13, 3.78, 7.14], [0.07, 10.29, 0.1], [0.74, 4.56, 10.66], [2.18, 7.88, 1.94], [10.12, 7.54, 0.44], [9.19, 3.13, 1.35], [6.8, 9.35, 6.37]]}}, "density": {"method": "The volume that VASP's r²SCAN+rVV10 gave after the learned potential's quench.", "known_error": "It was 4% from the measured density (root mean square) in 45 oxide glasses and dense films.", "g_per_cm3": 2.62}, "thermal_conductivity": {"method": "Calculated by the harmonic theory of Allen and Feldman, in r²SCAN+rVV10 without spin, by our plane-wave PAW DFT code. That relaxed the cell's atoms again at its volume, to 0.003 eV/Å, and found its force constants by perturbation theory, at 500 eV and Γ. They were interpolated to 4×4×4 wavevectors, with the long-ranged forces of the Born charges. A mode's diffusivity sums its couplings to the others by the heat flux, and we gave that sum's delta function a Gaussian's standard deviation of 1.5 meV, which is four spacings of the lower half of the modes. The modes have Bose–Einstein statistics, and the structure is frozen at every temperature. Anharmonicity, the long free paths of sound waves, any electrons' heat and a film's interfaces are left out.", "known_error": "It usually reads low, and it failed its check on films. For about 55 bulk oxide glasses at room temperature, it gave a median 0.8 of the measured value, and 0.65 to 1.1 for eight in ten. About a quarter of those were measured as diffusivities, which we multiplied by our own heat capacities. For 19 oxide and nitride films the median was 0.8 too, but that range was 0.5 to 1.6, and it predicted the changes between one laboratory's films no better than assuming none. In–Zn and In–Ga–Zn oxides read 0.45 to 0.75, and no oxide of Hf or Zr could be checked. Other temperatures are nearly unchecked, and the cold values can be much lower still, as Si₃N₄'s was at 100 K.", "at_300_k_w_per_m_k": 1.06, "along_x_y_and_z_at_300_k_w_per_m_k": [1.08, 1.14, 0.951], "by_temperature_w_per_m_k": {"100 K": 0.504, "150 K": 0.724, "200 K": 0.875, "250 K": 0.981, "300 K": 1.06, "400 K": 1.16, "500 K": 1.22, "600 K": 1.26}}, "dielectric_response": {"method": "Perturbation theory in r²SCAN+rVV10 by our DFT code, on a shifted 2×2×2 mesh, with the ions' part from the harmonic modes at Γ. One soft mode can dominate that part in a cell.", "known_error": "These weren't themselves checked against measurements. In 356 oxide cells both constants were a median 2% above those of a method in VASP, whose static constant erred by about 25% against measured oxides. That one was 1.6 to 1.8 times too high for five of nine films with much La or Zr, and only 0.4 to 0.6 of the four highest measured constants, those of Nb₂O₅, SrTa₂O₆, LaLuO₃ and a bismuth borate.", "electronic_dielectric_constant": 2.44, "static_dielectric_constant": 6.01, "mean_born_charges_e": {"Mg": 2.02, "O": -1.67, "Si": 3.18}}, "run_times": ["r²SCAN+rVV10 relaxation, perturbation theory with a field and Allen–Feldman sums in our DFT code (99 atoms): 441 s on 16 vCPUs (AMD EPYC)."]}